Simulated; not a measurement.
{"formula": "Sr3Y2PuN6", "space_group": "C2/m", "property": "relaxed structure and formation energy", "method": {"name": "r²SCAN", "program": "dft", "known_error": "On compounds of Pa to Cm in our tests, with or without rVV10, it missed over 50 measured formation enthalpies by 0.07 to 0.08 eV per atom and 147 volumes by 2.2% on average."}, "notes": ["A learned potential took the relaxation's first steps, and DFT finished it. No distortion of lower symmetry was looked for, except any that an order of spins or orbitals brings, so the crystal may be unstable against one.", "The values with spin–orbit coupling rest on a further run, with no atom moved and the spins started along c. All the others leave it out. With Pa to Cm we haven't tested the coupling's effect on the formation energy against measurement, and it can differ much between functionals and between programs.", "The hull is built from a list of measured and predicted phases of these elements, in the same method. Most of those were relaxed by a learned potential and then loosely by DFT, which in a few left the potential's cell as it was.", "In our tests the cohesive energies of 22 transition metals missed by 0.4 eV per atom on average, and a compound carries its elements' errors in proportion.", "In our tests the cohesive energies of Th to Cm missed by up to 1 eV per atom.", "The density takes Pu's mass number as 244.", "A label such as Sr1 counts that element's sites, in the structure's order.", "Our list of phases has no other structure of this formula, so none was compared.", "A partly filled 5f shell has several states in r²SCAN, and a calculation can end in one that is up to 0.1 eV per atom above the lowest, with another gap and another ranking of the magnetic orders.", "The moments on plutonium are the spins alone, without the orbital moment, which opposes the spin and is usually as large or larger. The real moments on plutonium, and their order, may be quite different, or they may vanish.", "Plutonium has no stable isotope, so this crystal is radioactive.", "r²SCAN can choose the wrong magnetic order, or give one to a crystal that really has none."], "values": {"formation_energy_eV_per_atom": -1.341, "energy_above_hull_meV_per_atom": 8, "cohesive_energy_eV_per_atom": 5.14, "band_gap_eV": 0.41, "gap_is_direct": false, "least_direct_gap_eV": 0.61, "density_g_per_cm3": 6.63, "volume_Å3_per_atom": 16.05, "magnetic_order": "ferromagnetic", "kind_of_order_is_decided_in_this_method": true, "net_moment_μB_per_formula_unit": 2.0, "formation_energy_with_spin_orbit_eV_per_atom": -1.377, "band_gap_with_spin_orbit_eV": 0.32, "dimensions_of_bonding": 3, "is_polar": false, "nearest_neighbours_Å": {"Pu–N": 2.22, "Y–N": 2.42, "Sr–N": 2.63}, "neighbours": {"Sr1": "6 N (4 at 2.63 and 2 at 2.78 Å) [SrN₆ octahedron, angles 75 to 105°]", "Sr2": "6 N (2 at 2.63, 2 at 2.64 and 2 at 2.82 Å) [SrN₆ octahedron, angles 77 to 100°]", "Y": "6 N (2 at 2.42, 2 at 2.45 and 2 at 2.47 Å), 3 Y (1 at 3.47 and 2 at 3.55 Å) and 3 Pu (2 at 3.52 and 1 at 3.53 Å) [YN₆ octahedron, angles 77 to 97°]", "Pu": "6 N (4 at 2.22 and 2 at 2.29 Å) and 6 Y (4 at 3.52 and 2 at 3.53 Å) [PuN₆ octahedron, angles 87 to 93°]", "N1": "1 Pu at 2.29 Å, 2 Y at 2.42 Å and 3 Sr (2 at 2.63 and 1 at 2.78 Å)", "N2": "1 Pu at 2.22 Å, 2 Y at 2.45 and 2.47 Å and 3 Sr (1 at 2.63, 1 at 2.64 and 1 at 2.82 Å)"}, "shortest_distances_of_other_pairs_Å": {"Sr–Sr": 3.5, "Sr–Y": 3.6, "Sr–Pu": 3.61}, "lowest_mixture_of_other_formulas": [{"formula": "Sr4PuN5", "space_group": "I4", "share_of_atoms": 0.556, "formation_energy_eV_per_atom": -0.988, "structure_is_from": "Alexandria"}, {"formula": "YN", "space_group": "Fm-3m", "share_of_atoms": 0.333, "formation_energy_eV_per_atom": -1.959, "structure_is_from": "the Materials Project"}, {"formula": "SrPuN2", "space_group": "R-3m", "share_of_atoms": 0.111, "formation_energy_eV_per_atom": -1.328, "structure_is_by_analogy": true}], "energy_above_that_mixture_meV_per_atom": 8}, "structure": {"cell": {"a": 6.129, "b": 10.524, "c": 6.31, "beta": 108.83}, "sites": [["Sr", "2a", 0, 0, 0], ["Sr", "4g", 0, 0.3328, 0], ["Y", "4h", 0, 0.1649, 0.5], ["Pu", "2d", 0, 0.5, 0.5], ["N", "4i", 0.2558, 0, 0.7084], ["N", "8j", 0.2211, 0.348, 0.7039]], "relaxed_in": "r²SCAN", "before_relaxation": {"source": "a calculated one from the Alexandria database", "space_group": "C2/m", "cell": {"a": 6.129, "b": 10.62, "c": 6.337, "beta": 108.85}, "sites": [["Sr", "2a", 0, 0, 0], ["Sr", "4g", 0, 0.3324, 0], ["Y", "4h", 0, 0.1669, 0.5], ["Pu", "2d", 0, 0.5, 0.5], ["N", "4i", 0.2636, 0, 0.7027], ["N", "8j", 0.222, 0.3465, 0.7056]]}}, "notes_on_the_results": {"notes": ["Through its 6 N, each Sr shares edges with 6 Sr, 4 Y and 2 Pu, and corners with 4 Y and 2 Pu. Through its 6 N, Y shares edges with 6 Sr, 3 Y and 3 Pu, and corners with 6 Sr. Through its 6 N, Pu shares edges with 6 Sr and 6 Y, and corners with 6 Sr.", "The formation energy is relative to fcc Sr (ferromagnetic in r²SCAN, unlike the real metal; the moments lower that metal by about 8 meV per Sr atom), hcp Y (ferromagnetic in r²SCAN, unlike the real metal; the moments lower that metal by about 40 meV per Y atom), distorted δ-Pu (not its usual form, antiferromagnetic in r²SCAN, unlike the real metal) and N₂ molecules.", "The band gap is indirect, from a point near k = (0.58, 0.01, −0.41) to the zone-boundary point k = (0, 0, 0.5). Both edges of the gap belong to the majority spin. The least direct gap within one spin lies at the zone-boundary point k = (0.5, 0.5, −0.5). r²SCAN puts the filled 5f levels of plutonium too high and the empty ones too low, so the real gap may be much wider than r²SCAN's. Here k is in the reciprocal axes of the conventional cell.", "Spin–orbit coupling changes the gap by at most a third, and on average narrows the direct gaps by under a third of the least one, so the bands are taken not to be inverted by it."]}, "run_times": {"relaxation_and_ground_state": ["The learned potential PET-OMat, first guess at the structure, which DFT may not use (12 atoms): 12 s on 4 vCPUs (AMD EPYC).", "r²SCAN single point, 4 runs (12 atoms): from 11 s (96 k-points, light settings) to 36 s (108 k-points, spin-polarised, light settings) on 4 vCPUs (AMD EPYC), summing to 1.9 min.", "r²SCAN single point, 18 runs (spin-polarised): from 12 s (12 atoms, 128 k-points, light settings) to 4.2 min (48 atoms, 36 k-points, light settings) on 16 vCPUs, summing to 20 min.", "r²SCAN relaxation (12 atoms, 96 k-points, spin-polarised, 12 steps): 2.1 min on 16 vCPUs (Intel Xeon).", "r²SCAN single point with band energies, 3 runs (12 atoms, 216 k-points, spin-polarised): from 23 s (bands at 57 k-points) to 36 s (bands at 17 k-points) on 16 vCPUs, summing to 85 s.", "r²SCAN single point with band energies (12 atoms, 63 k-points, bands at 18 k-points, spin-polarised): 28 s on 4 vCPUs (AMD EPYC).", "r²SCAN+SOC single point with band energies, 2 runs (12 atoms, 63 k-points): 41 s (bands at 18 k-points) and 4.8 min (with a search for the band edges over many further k-points) on 16 vCPUs.", "Together these used 7.9 vCPU-hours."]}}